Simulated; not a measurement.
{"formula": "C13H10O4", "space_group": "P-1", "property": "effective masses", "method": {"name": "r²SCAN+rVV10 without spin–orbit coupling or phonons, as the bare bands' conductivity masses, averaged over each edge's carriers at 300 K", "program": "The DFT code and BoltzTraP2 26.3.1", "known_error": "We have no test on crystals of molecules or on bands as narrow as its electrons', whose masses depend strongly on the functional, and whose real carriers often hop as small polarons."}, "notes": ["A carrier's mass is the harmonic mean over directions.", "The distance to the next band is the least at one k-point, among the states within 0.1 eV of the edge.", "A density-of-states mass gives the effective density of states at 300 K, and can lie under the conductivity mass where a band isn't parabolic.", "Values are capped at 50 mₑ. A heavier mass is only rough, and the interpolation's noise can make it far too light.", "Coordinates of k are in the reciprocal axes of the conventional cell.", "The remaining notes are on the crystal's structure and ground state.", "In a crystal of molecules, the gap in r²SCAN+rVV10 was typically 35 to 45% narrower than by G₀W₀ in our tests."], "caution": "The crystal's structure or ground state is in some doubt; see the notes after the results.", "structure": {"cell": {"a": 6.589, "b": 9.049, "c": 9.726, "alpha": 83.15, "beta": 68.56, "gamma": 69.08}, "sites": [["C", "2i", -0.0665, 0.2749, 0.4987], ["C", "2i", -0.0317, 0.3748, 0.3791], ["C", "2i", 0.013, 0.5901, 0.1481], ["C", "2i", 0.0359, 0.7085, 0.0327], ["C", "2i", 0.0893, 0.0914, 0.1368], ["C", "2i", 0.131, 0.2075, 0.0282], ["C", "2i", 0.2049, 0.44, 0.7805], ["C", "2i", 0.1179, 0.1944, 0.5467], ["C", "2i", 0.1979, 0.5088, 0.192], ["C", "2i", 0.1819, 0.3979, 0.3077], ["C", "2i", 0.2745, 0.9952, 0.1973], ["C", "2i", 0.3339, 0.214, 0.4764], ["C", "2i", 0.3656, 0.3152, 0.3589], ["H", "2i", 0.2367, 0.735, 0.4457], ["H", "2i", 0.0954, 0.1159, 0.6404], ["H", "2i", 0.2204, 0.8207, 0.9084], ["H", "2i", 0.2061, 1.0077, 0.3175], ["H", "2i", 0.2929, 0.2289, -0.0086], ["H", "2i", 0.3599, 0.5314, 0.1396], ["H", "2i", 0.3232, 0.8704, 0.1714], ["H", "2i", 0.4281, 0.0302, 0.1536], ["H", "2i", 0.4709, 0.6649, 0.6939], ["H", "2i", 0.5244, 0.8501, 0.4843], ["O", "2i", 0.101, 0.934, 0.8172], ["O", "2i", 0.2137, 0.547, 0.6664], ["O", "2i", 0.2364, 0.7332, 0.9867], ["O", "2i", 0.382, 0.3817, 0.8081]], "relaxed_in": "r²SCAN+rVV10", "starting_structure": "a measured one from the Crystallography Open Database"}, "values": {"electron_mass_mₑ": 5.4, "electron_masses_by_direction_mₑ": {"at 10° from [01−1]": 2.6, "at 11° from a": 7.7, "at 7° from [1−1−1]": 21}, "electron_density_of_states_mass_mₑ": 4.7, "effective_density_of_conduction_states_at_300_K_per_cm3": 2.6e+20, "conduction_bottom_at": "zone-boundary point k = (0, 0.5, 0)", "distance_to_the_next_conduction_band_eV": 0.04, "hole_mass_mₑ": 2.4, "hole_masses_by_direction_mₑ": {"at 5° from [01−1]": 1.1, "along [011]": 3.4, "normal to the bc plane": "over 50"}, "hole_density_of_states_mass_mₑ": 4.4, "effective_density_of_valence_states_at_300_K_per_cm3": 2.3e+20, "valence_top_at": "zone-boundary point k = (0, 0, 0.5)", "distance_to_the_next_valence_band_eV": 0.28}, "ground_state": {"method": "r²SCAN+rVV10", "program": "dft", "energy_above_hull_meV_per_atom": 221, "magnetic_order": "none"}, "notes_on_the_results": {"notes": ["Holes, whose edge lies at the zone-boundary point k = (0, 0, 0.5): 1.07 mₑ at 5° from [01−1], 3.40 along [011] and 73 normal to the bc plane, with a harmonic mean of 2.41. Their density-of-states mass, with all bands and valleys, is 4.35 mₑ. At the edge's own wavevector, the next band lies 0.52 eV lower. Among the states within 0.1 eV of the edge, that vertical distance falls to about 0.28 eV.", "The remaining notes are on the crystal's structure and ground state.", "The crystal's relaxation moved far from the starting structure.", "Its volume ends 7% smaller than in the measured structure from which it began. The calculation leaves out thermal and zero-point expansion."]}, "run_times": {"this_property": ["r²SCAN+rVV10 single point with band energies, 5 runs (54 atoms, 24 k-points): from 19 s (bands at 62 k-points) to 44 s (bands at 320 k-points) on 16 vCPUs, summing to 2.4 min.", "BoltzTraP2, band interpolation and Boltzmann transport (54 atoms, 4 bands, 595 irreducible k-points): 6 s on 4 vCPUs (AMD EPYC).", "Together these used 39 vCPU-minutes."]}}